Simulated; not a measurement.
{"formula": "CsSrDyCl6", "space_group": "P312", "property": "relaxed structure and formation energy", "method": {"name": "r²SCAN+rVV10", "program": "our DFT code"}, "notes": ["A learned potential took the relaxation's first steps, and DFT finished it. No distortion of lower symmetry was looked for, except any that an order of spins or orbitals brings, so the crystal may be unstable against one.", "The hull is built from a list of measured and predicted phases of these elements, in the same method. Most of those were relaxed by a learned potential and then loosely by DFT, which in a few left the potential's cell as it was.", "Our list of phases has no other structure of this formula, so none was compared.", "Dy is calculated as trivalent, with its 4f electrons held in the core, so their moment and levels are left out. Its PAW file is pslibrary's, regenerated with an added f projector that was set by agreement with VASP.", "Holding 4f in the core leaves false steps in formation energy from one lanthanide to the next. The energy above the hull mostly cancels these steps. A frozen 4f shell overstates the lanthanides' contraction. In our r²SCAN tests against measured cells, insulators' volumes were typically 2% too large with Pr or Nd and 1 to 2% too small with Dy to Tm, against 0.5% too large with Y, La or Lu.", "The gap in r²SCAN+rVV10 is usually too narrow, but the 4f levels that are left out, above all Pr's and Tb's, can really lie inside a wide gap, and make the real one narrower still."], "values": {"formation_energy_eV_per_atom": -2.687, "energy_above_hull_meV_per_atom": 64, "band_gap_eV": 6.09, "gap_is_direct": false, "least_direct_gap_eV": 6.12, "density_g_per_cm3": 3.01, "volume_Å3_per_atom": 36.49, "magnetic_order_without_4f_moments": "none", "dimensions_of_bonding": 3, "is_polar": false, "nearest_neighbours_Å": {"Dy–Cl": 2.64, "Sr–Cl": 2.88, "Cs–Cl": 3.43}, "neighbours": {"Cs": "6 Cl at 3.43 Å [CsCl₆ octahedron, angles 87 to 94°]", "Sr": "6 Cl at 2.88 Å [SrCl₆ octahedron, angles 76 to 98°]", "Dy": "6 Cl at 2.64 Å [DyCl₆ octahedron, angles 84 to 98°]", "Cl": "1 Dy at 2.64 Å, 1 Sr at 2.88 Å and 1 Cs at 3.43 Å"}, "lowest_mixture_of_other_formulas": [{"formula": "Cs3Dy2Cl9", "space_group": "R-3c", "share_of_atoms": 0.389, "formation_energy_eV_per_atom": -2.633, "structure_is_by_analogy": true}, {"formula": "SrCl2", "space_group": "Pnma", "share_of_atoms": 0.333, "formation_energy_eV_per_atom": -2.932, "structure_is_by_analogy": true}, {"formula": "CsDy2Cl7", "space_group": "Pnma", "share_of_atoms": 0.278, "formation_energy_eV_per_atom": -2.7, "structure_is_from": "the Materials Project"}], "energy_above_that_mixture_meV_per_atom": 64}, "structure": {"cell": {"a": 7.33, "c": 7.059}, "sites": [["Cs", "1a", 0, 0, 0], ["Sr", "1d", "1/3", "2/3", 0.5], ["Dy", "1f", "2/3", "1/3", 0.5], ["Cl", "6l", 0.3932, 0.0243, 0.718]], "relaxed_in": "r²SCAN+rVV10", "before_relaxation": {"source": "a calculated one from the Alexandria database", "space_group": "P312", "cell": {"a": 7.405, "c": 7.49}, "sites": [["Cs", "1a", 0, 0, 0], ["Sr", "1d", "1/3", "2/3", 0.5], ["Dy", "1f", "2/3", "1/3", 0.5], ["Cl", "6l", 0.3895, 0.0253, 0.7048]]}}, "notes_on_the_results": {"notes": ["Through its 6 Cl, Sr shares edges with 3 Dy. Through its 6 Cl, Dy shares edges with 3 Sr. That count leaves out Cs.", "The formation energy is relative to bcc Cs, fcc Sr (ferromagnetic in r²SCAN+rVV10, unlike the real metal; the moments lower that metal by about 8 meV per Sr atom), hcp Dy (taken without spin, though weak 5d moments would lower that metal by about 20 meV per atom in r²SCAN with 4f frozen) and Cl₂ molecules.", "The SrCl₂ in the mixture lies 9 meV per atom below a measured form, which is in space group Fm-3m (COD 1541509).", "No moments survive from a start with parallel spins.", "The band gap is indirect, from a point near k = (0.33, 0.33, 0.12) to a point near k = (0.33, 0.33, 0.44). At their nearest, the two edges' k-points lie 0.29 Å⁻¹ apart. The least direct gap lies at M. Here k is in the reciprocal axes of the conventional cell."], "on_the_method": {"known_error": "On compounds with a large volume per atom in our tests, it missed measured formation enthalpies by 0.06 eV per atom and volumes by 1.7% on average. Its competing phases and elements may have used any of our builds. Put on one zero, their energies agreed within 0.13 meV per atom in nine of ten, but about one magnetic run in fifty ended in another state."}}, "run_times": {"relaxation_and_ground_state": ["The learned potential PET-OMat, first guess at the structure, which DFT may not use (9 atoms): 12 s on 4 vCPUs (AMD EPYC).", "Our DFT code, r²SCAN+rVV10 single point (9 atoms, 48 k-points, spin-polarised): 21 s on 4 vCPUs (Intel Xeon).", "Our DFT code, r²SCAN+rVV10 relaxation (9 atoms, 48 k-points, 7 steps): 42 s on 4 vCPUs (Intel Xeon).", "Our DFT code, r²SCAN+rVV10 relaxation (9 atoms, 150 k-points, 2 steps): 11 s on 16 vCPUs (Intel Xeon).", "Our DFT code, r²SCAN+rVV10 single point with band energies, 3 runs (9 atoms, 4×4×4 k-mesh): from 26 s (bands at 7 k-points) to 32 s (bands at 35 k-points) on 4 vCPUs (Intel Xeon), summing to 87 s.", "Together these used 14 vCPU-minutes."]}}